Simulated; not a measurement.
{"formula": "Ba2Pt4InSb3", "space_group": "P-4m2", "property": "electric field gradients and quadrupole couplings", "method": {"name": "r²SCAN", "program": "dft", "known_error": "These runs use's own PAW data, which differ from the ground state's."}, "notes": ["The gradients are for atoms at rest. Vzz is the tensor's principal value of largest size. A coupling is the size of eQVzz/h, for the isotope's tabulated quadrupole moment Q (Stone, IAEA, INDC(NDS)-0833, 2021). A site's number counts its element's sites in the structure's order.", "Spin–orbit coupling is left out, which can move the gradients at and beside Pt, In and Sb. In our tests it moved some heavy elements' by next to nothing, and Bi's in Bi₂Se₃ by over half."], "caution": "Some of these results are doubtful; see the notes after them.", "values": {"sites": {"Ba": {"Vzz_1e21_V_per_m2": -1.68, "asymmetry": 0.93, "isotope": "137Ba", "quadrupole_coupling_size_MHz": 9.6, "highest_NQR_line_MHz": 5.45}, "Pt1": {"Vzz_1e21_V_per_m2": 3.78, "asymmetry": 0.0, "Vzz_axis": "along c"}, "Pt2": {"Vzz_1e21_V_per_m2": 2.8, "asymmetry": 0.0, "Vzz_axis": "along c"}, "Pt3": {"Vzz_1e21_V_per_m2": 11.0, "asymmetry": 0.11, "Vzz_axis": "at right angles to c"}, "In": {"Vzz_1e21_V_per_m2": -3.91, "asymmetry": 0.0, "isotope": "115In", "quadrupole_coupling_size_MHz": 73.0, "highest_NQR_line_MHz": 12.2}, "Sb1": {"Vzz_1e21_V_per_m2": -12.6, "asymmetry": 0.0, "isotope": "121Sb", "quadrupole_coupling_size_MHz": 166, "highest_NQR_line_MHz": 49.8}, "Sb2": {"Vzz_1e21_V_per_m2": -2.87, "asymmetry": 0.69, "isotope": "121Sb", "quadrupole_coupling_size_MHz": 37.6, "highest_NQR_line_MHz": 10.5}}}, "structure": {"cell": {"a": 4.755, "c": 10.704}, "sites": [["Ba", "2g", 0, 0.5, 0.2447], ["Pt", "1a", 0, 0, 0], ["Pt", "1b", 0.5, 0.5, 0], ["Pt", "2g", 0, 0.5, 0.6248], ["In", "1c", 0.5, 0.5, 0.5], ["Sb", "1d", 0, 0, 0.5], ["Sb", "2g", 0, 0.5, 0.8777]], "relaxed_in": "r²SCAN", "starting_structure": "a calculated one from the Alexandria database"}, "ground_state": {"method": "r²SCAN", "program": "dft", "energy_above_hull_meV_per_atom": 15, "magnetic_order": "none"}, "notes_on_the_results": {"notes": ["By Löwdin's projections in the DFT code, Pt1's d orbitals hold 9.14 electrons, and dxy + dx²−y² − (dxz + dyz)/2 − dz² is 0.00, with z along the axis of Vzz; Pt2's d orbitals hold 9.14 electrons, and dxy + dx²−y² − (dxz + dyz)/2 − dz² is −0.01, with z along the axis of Vzz; Pt3's d orbitals hold 9.10 electrons, and dxy + dx²−y² − (dxz + dyz)/2 − dz² is +0.02, with z along the axis of Vzz. These counts move charge from anions to cations, so they compare only between sites with like neighbours, and to about 0.03 electron. A positive imbalance makes Vzz more positive, but uneven p orbitals, which aren't counted, often outweigh it.", "The gradient at Pt1, Pt2 and Pt3 is what is left of large parts that cancel.", "At Ba, In, Sb1 and Sb2, a coarser mesh of k-points may change the gradient by up to a quarter, or by 0.04 × 10²¹ V/m² where it is small.", "We haven't compared a gradient at Pt1, Pt2 and Pt3 with measurement, so the known error doesn't cover it.", "Where the asymmetry is near 1, Vzz's sign and axis say little."]}, "run_times": {"this_property": ["r²SCAN single point with electric field gradients (10 atoms, 1,620 k-points): 2.5 min on 4 vCPUs (Intel Xeon).", "r²SCAN single point with electric field gradients on a coarser k-mesh as a check (10 atoms, 768 k-points): 2.0 min on 4 vCPUs (Intel Xeon).", "r²SCAN single point (10 atoms, 384 k-points): 39 s on 4 vCPUs (AMD EPYC).", "Together these used 20 vCPU-minutes."]}}